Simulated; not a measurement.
{"step": "NH* → H* + N*", "covered_by": "NH*, 8 in the cell, or 7.1 a nm²", "face": "Mo(110)", "about": "Part of a network of reactions for the thermal atomic layer deposition of Mo on itself. The slab was cut from the crystal at rev-vdW-DF2's lattice (a = 3.149 Å), and is 6.7 Å thick, with its lowest 50% of atoms held. In rev-vdW-DF2's tests of this slab with Cl, CO and an adatom, a finer k-mesh than the energies' moved an energy of adsorption by up to 0.03 eV (1.5%), a wider cell (where the site was the same) by 0.02 eV (0.8%), and more held layers by 0.02 eV (0.9%), where the percentages are of those energies' mean size. ", "method": "Plane-wave PAW DFT in our DFT code. rev-vdW-DF2 made the structures and vibrations, from starts that learned potentials proposed, and r²SCAN+rVV10, optB88-vdW and RPBE are single points on those structures. optB88-vdW is close kin to rev-vdW-DF2, so their agreement shows little. RPBE has no dispersion, so it binds large fragments too weakly, to the slab and to each other. A star marks what is adsorbed. Energies are electronic, with no zero-point energy unless they say so. PET-MAD ran with D3 dispersion. The slab is Mo64, with its lowest 32 atoms held, in a cell of 1.12 nm² by 22.5 Å, with a dipole correction. Its k-mesh is 2×2 shifted for structures and 3×3 for energies, which are extrapolated from a Gaussian smearing of 0.2 eV. Each energy had a search for lower electronic states. rev-vdW-DF2's also tested for a magnet, and the other methods have spin only where it found one. In a bond or a structure the slab's atoms are marked (s) and the layer's (l), and z is from the slab's highest atom under the layer alone. Atoms count as bonded within 1.22 times the sum of their covalent radii plus 0.1 Å, and hollows of different stacking aren't told apart. Wavenumbers are with the slab held still, so by the reduced mass the stretch of a bond to one of its atoms is too low, by up to about half where that atom is much the lighter. The layer is held still too, so the stretch of a heavy atom's bond to one of its light atoms can be several times too low. The layer's copies are spectators, and whatever the equation names is added to them. Every structure has that same count, which stay whole on the slab but are arranged anew, and its energy is taken against the layer alone, as its own search arranged it, which needn't be the lowest way. What is added can squeeze the spectators into the rest of a small cell, which can cost more than on a wide face at this coverage. Only a metal atom that is added, bare or in a complex, may bond to spectators, and not if one of its ligands is their like. Any other bond to one counts as another species, and so as another step. Whether such a layer would form, or last at a process's temperature, isn't tested here. Each reactant and product is at its lowest found, in a cell of its own with the whole layer.", "the_layer_alone_in_rev-vdW-DF2": {"copies_by_their_bonds": {"N to 3 Mo": 6, "N to 4 Mo": 2}}, "search": "The learned potential PET-MAD began 18 scans and 40 guesses with the bonds half made, tried tops in 112 further arrangements of the spectators, and refined the lowest. DFT tried 3 of its lowest paths, and a lower one may exist. Moves between sites, of the spectators too, are taken to be faster than the step.", "known_errors": ["Against 15 barriers of small molecules on Ru, Rh, Ir and NiAl, derived from measurements (three are those of functionals that match molecular beams, one of them RPBE), the mean absolute error was 0.41 eV (46% of the mean size) in rev-vdW-DF2, 0.50 (55%) in r²SCAN+rVV10, 0.35 (39%) in optB88-vdW and 0.16 (18%) in RPBE. On average rev-vdW-DF2 put the 7 from the gas 0.56 eV (77%) too low, the 5 splittings on the surface 0.29 eV (31%) too low and the 3 recombinations 0.28 eV (22%) too high. In rev-vdW-DF2, 29 differences between them of over 0.2 eV (0.87 on average) were 58% off, and 86% had the right sign. So rev-vdW-DF2 missed our pass mark (0.2 eV and 25%, with differences under 50% off and 85% right in sign). RPBE met it. Trends between faces are barely tested. No measured case had a halogen, a precursor or a large ligand, or was on Mo or a silicide.", "That check is of clean faces. Among spectators only two values were checked, water's binding among O on Ru and CO's barrier to burning among O on Rh (with 0.44 of a layer, against the measured 0.5), and the mean absolute error was 0.18 eV (20% of the mean size) in rev-vdW-DF2, 0.33 (37%) in r²SCAN+rVV10, 0.18 (21%) in optB88-vdW and 0.27 (30%) in RPBE. These are too few for a pass.", "A lower arrangement may exist. A fragment that is no step's reactant has seldom had such a start.", "Of 161 random states and tops on covered faces, a search twice as long from another seed found one lower by over 0.1 eV for 29 (18%), by 1.12 eV at most, and only a higher one for 25. It found one for 1 of the 2 that had none.", "In 14 random cases with no spin in the narrower cells, VASP's r²SCAN+rVV10 gave the saddles' heights over their two ends within 0.008 eV of this program's on average (1.0% of their mean size), and 0.04 eV at worst."], "outcome": "The top is a saddle that was converged on DFT's forces, with a negative curvature along its mode. DFT relaxations from its two sides gave the structures before and after it. Those could stop at 0.05 eV/Å, so either may be a shelf and no true minimum.", "top_above_the_reactants_eV": {"covered": {"rev-vdW-DF2": 1.21, "r²SCAN+rVV10": 1.2, "optB88-vdW": 1.25, "RPBE": 1.23, "range": "0.05 eV, 4% of their mean size (0.05 eV without RPBE)"}, "clean": {"rev-vdW-DF2": 1.16, "r²SCAN+rVV10": 1.21, "optB88-vdW": 1.22, "RPBE": 1.19}}, "top_above_the_products_eV": {"covered": {"rev-vdW-DF2": 1.54, "r²SCAN+rVV10": 1.57, "optB88-vdW": 1.5, "RPBE": 1.39, "range": "0.18 eV, 12% of their mean size (0.07 eV without RPBE)"}, "clean": {"rev-vdW-DF2": 1.36, "r²SCAN+rVV10": 1.46, "optB88-vdW": 1.42, "RPBE": 1.39}}, "reaction_energy_eV": {"covered": {"rev-vdW-DF2": -0.33, "r²SCAN+rVV10": -0.37, "optB88-vdW": -0.25, "RPBE": -0.16, "range": "0.21 eV, 76% of their mean size (0.12 eV without RPBE)", "signs": "agree"}, "clean": {"rev-vdW-DF2": -0.2, "r²SCAN+rVV10": -0.25, "optB88-vdW": -0.2, "RPBE": -0.2}}, "rise_of_the_top_from_the_clean_face_eV": {"r²SCAN+rVV10": 0.46, "RPBE": 0.51, "signs": "agree"}, "rates": {"about": "By transition-state theory, at kT/h over the highest in free energy of the top and the two sides, with no tunnelling, diffusion or count of equivalent paths. Where two fragments meet, a constant is per site, and is to be multiplied by both coverages. The adsorbate's atoms vibrate harmonically on a rigid slab, with imaginary modes and those under 50 cm⁻¹ raised to that, which understates the entropy of what is loosely bound. They leave out the layer's own vibrations and the entropy of its arrangements.", "°C": [200, 300, 400], "forward": {"rev-vdW-DF2_zero_point_change_to_the_top_eV": -0.17, "rev-vdW-DF2_prefactor_over_the_top_at_300_°C_per_s": "1.5e+13", "log10_rate_constant_per_s": {"rev-vdW-DF2": [2.0, 4.0, 5.4], "r²SCAN+rVV10": [2.1, 4.1, 5.5], "optB88-vdW": [1.6, 3.7, 5.1], "RPBE": [1.8, 3.8, 5.3], "range": [0.5, 0.4, 0.4], "range_without_RPBE": [0.5, 0.4, 0.4]}}, "backward": {"rev-vdW-DF2_zero_point_change_to_the_top_eV": -0.04, "rev-vdW-DF2_prefactor_over_the_top_at_300_°C_per_s": "1.4e+13", "log10_rate_constant_per_s": {"rev-vdW-DF2": [-2.8, 0.0, 2.0], "r²SCAN+rVV10": [-3.2, -0.3, 1.8], "optB88-vdW": [-2.4, 0.4, 2.3], "RPBE": [-1.2, 1.3, 3.1], "range": [2.0, 1.6, 1.3], "range_without_RPBE": [0.8, 0.7, 0.5]}}}, "in_rev-vdW-DF2": {"apart": {"NH*": "N to 3 Mo", "H*": "H to 3 Mo", "N*": "N to 4 Mo"}, "along_the_path": {"before": {"eV_against_the_top_on_the_structures_mesh": -1.31, "parting_N1–H2_Å": 1.03, "bonded": "N to 4 Mo"}, "top": {"eV_against_the_top_on_the_structures_mesh": 0.0, "parting_N1–H2_Å": 1.42, "bonded": "N to 4 Mo; H to 2 Mo"}, "after": {"eV_against_the_top_on_the_structures_mesh": -1.25, "parting_N1–H2_Å": 2.56, "bonded": "N to 3 Mo; H to 2 Mo"}}, "at_the_top": {"bonds_to_the_slab_Å": {"N1–Mo(s)": [1.98, 2.04, 2.4, 2.55], "H2–Mo(s)": [1.93, 2.07]}, "bader_charge_e": -1.19, "bader_charges_e": {"N1": -1.16, "H2": -0.03}, "work_function_eV": {"the_layer_alone": 3.26, "with_it": 3.37}, "wavenumbers_cm-1": "1299i 182 437 505 837 1327", "to_the_nearest_spectators_Å": ["H2–N(l) 2.82", "N1–N(l) 3.19", "N1–N(l) 3.22"], "structure_Å": "N1 0.00 0.00 1.03; H2 0.36 -1.34 1.30; Mo(s) -0.88 -1.39 -0.18; Mo(s) -1.78 1.21 -0.02; Mo(s) 1.83 -1.32 -0.16; Mo(s) 0.99 1.23 -0.17; N(l) 3.05 -2.19 1.21; N(l) -1.35 2.88 1.15; N(l) -3.21 0.27 1.15"}}, "run_times": ["a search for a fragment's layers with the learned potential PET-MAD (100 atoms): 1,037 s on 16 vCPUs (AMD EPYC).", "anneals by molecular dynamics, and relaxations with a learned potential, and not DFT (80 atoms): 88 s on one shared H100.", "relaxations with a learned potential, and not DFT (80 atoms): 1 s on one shared H100.", "rev-vdW-DF2 relaxation of a slab in our DFT code, 5 runs (80 atoms): 45 to 78 s each on 16 vCPUs (AMD EPYC).", "rev-vdW-DF2 single point on a slab in our DFT code, with a search for lower electronic states, 3 runs (80 to 82 atoms): 21 to 276 s each on 16 vCPUs (AMD EPYC).", "a search for a fragment's poses with the learned potential PET-MAD (66 atoms): 68 s on 16 vCPUs (AMD EPYC).", "a search for a step's saddles with the learned potential PET-MAD, 2 runs (66 to 82 atoms): 191 to 787 s each on 16 vCPUs (AMD EPYC).", "a search for a fragment's poses among spectators with the learned potential PET-MAD (82 atoms): 128 s on 16 vCPUs (AMD EPYC).", "rev-vdW-DF2 search for a saddle and its ends in our DFT code, with the learned potential PET-MAD choosing the steps (82 atoms): 634 s on 16 vCPUs (AMD EPYC).", "r²SCAN+rVV10 single point on a slab in our DFT code, with a search for lower electronic states, 2 runs (80 to 82 atoms): 115 to 154 s each on 16 vCPUs (AMD EPYC).", "optB88-vdW single point on a slab in our DFT code, with a search for lower electronic states, 2 runs (80 to 82 atoms): 34 to 39 s each on 16 vCPUs (AMD EPYC).", "RPBE single point on a slab in our DFT code, with a search for lower electronic states, 2 runs (80 to 82 atoms): 37 s each on 16 vCPUs (AMD EPYC).", "rev-vdW-DF2 force constants of an adsorbate by finite differences in our DFT code (82 atoms): 122 s on 16 vCPUs (AMD EPYC)."]}